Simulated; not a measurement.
{"formula": "K2NdAcO4", "space_group": "P2/m", "property": "refractive index and optical absorption", "method": {"name": "r²SCAN by independent particles, moved to HSE06's gap, without excitons, local fields, phonons or spin–orbit coupling", "program": "our DFT code", "known_error": "We have no test with 4f electrons held in the core, and in our tests on 54 other crystals with direct gaps over 1.2 eV, it missed the refractive index measured below the gap by 3% on average."}, "notes": ["The 4f electrons of Nd are held in the core, so every transition from or to them is missing, and the real crystal can absorb light below these onsets.", "Coordinates of k are in the reciprocal axes of the conventional cell.", "The remaining notes are on the crystal's structure and ground state.", "Nd is calculated as trivalent, with its 4f electrons held in the core, so their moment and levels are left out. Its PAW file is pslibrary's, regenerated with an added f projector that was set by agreement with VASP.", "The gap in r²SCAN is usually too narrow, but the 4f levels that are left out, above all Pr's and Tb's, can really lie inside a wide gap, and make the real one narrower still.", "With spin–orbit coupling a gap in r²SCAN is usually too narrow, so it needn't be nearer the real one than the gap without.", "The ground state's values with spin–orbit coupling are our DFT code's without it, plus the changes that VASP finds in r²SCAN, since our DFT code can't add it with our PAW files that hold 4f electrons in the core."], "caution": "Some of these results are doubtful; see the notes after them.", "structure": {"cell": {"a": 6.487, "b": 3.734, "c": 6.617, "beta": 109.09}, "sites": [["K", "1a", 0, 0, 0], ["K", "1e", 0.5, 0.5, 0], ["Nd", "1f", 0, 0.5, 0.5], ["Ac", "1g", 0.5, 0, 0.5], ["O", "2m", 0.2223, 0, 0.6942], ["O", "2n", 0.2561, 0.5, 0.3037]], "relaxed_in": "r²SCAN", "starting_structure": "a calculated one from the Alexandria database"}, "values": {"refractive_index_at_long_wavelengths": 1.83, "electronic_permittivity": 3.35, "refractive_index_at_589_nm": 1.86, "refractive_index_at_589_nm_by_polarisation": {"perpendicular to the ab plane": 1.8, "along b": 1.89, "along a": 1.89}, "birefringence_at_long_wavelengths": 0.084, "birefringence_at_589_nm": 0.092, "abbe_number": 36, "onset_of_direct_absorption_at_1_per_μm_eV": 4.97, "onset_above_band_gap_eV": 0.3, "onset_of_direct_absorption_at_10_per_μm_eV": 5.49, "direct_absorption_at_589_nm_per_μm": 0, "efficiency_of_an_ideal_solar_cell_0.5_μm_thick_by_direct_absorption_percent": 0.0}, "ground_state": {"method": "r²SCAN", "program": "our DFT code", "energy_above_hull_meV_per_atom": 11, "magnetic_order_without_4f_moments": "none"}, "notes_on_the_results": {"notes": ["Every transition is moved up by 0.99 eV, which makes the least direct gap 4.79 eV, as in HSE06. The band gap in HSE06 is 4.66 eV, and without phonons nothing is absorbed between the two.", "The transition across r²SCAN's least direct gap, at the zone-boundary point k = (0.5, 0.5, −0.5), is weak: its Kane energy 2|p|²/m is 0.20 eV, as a mean over polarisations. The first transition at that point whose mean Kane energy is 1 eV or more lies 2.67 eV higher.", "Some polarisation reaches 1 per μm at 4.91 eV, and at 5.27 eV all of them do, a spread of 0.36 eV. The first polarisation lies at 3° from a and the last nearly perpendicular to the ab plane, 89° apart.", "Up to 12 eV, the mean ε₂, smoothed by 0.1 eV, has peaks of 3.6 at 7.8 eV and 4.4 at 10.3 eV.", "Spin–orbit coupling, which is left out, narrows the least direct gap by an estimated 0.23 eV, and may move the onsets by as much.", "The onsets share the error of HSE06's gap. In our tests on crystals other than halides to which it gave 4 to 6 eV, HSE06 missed 14 measured band gaps by 0.4 eV on average, nearly always too narrow, and 28 edges of absorption by as much, either way.", "The remaining notes are on the crystal's structure and ground state.", "The ground state's band edges weren't searched for again with spin–orbit coupling, so its gap with that may be too wide."]}, "run_times": {"this_property": ["Our DFT code, HSE06 single point with band energies (8 atoms, 45 k-points, bands at 6 k-points): 59 s on 16 vCPUs (AMD EPYC).", "Our DFT code, r²SCAN single point with independent-particle optics, 2 runs (8 atoms, 120 k-points): 28 s (1 k-point for the optics, 34 empty bands) and 6.2 min (48 empty bands, k·p interpolation between the k-points) on 4 vCPUs (Intel Xeon).", "Together these used 42 vCPU-minutes."]}}